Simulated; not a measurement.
{"formula": "Ra2EuWO6", "space_group": "Fm-3m", "property": "Mössbauer parameters", "of": {"nucleus": "151Eu"}, "method": {"name": "r²SCAN", "program": "dft", "known_error": "In our tests its isomer shifts missed 26 measured ones by 1.3 mm/s on average, of a range of 14."}, "notes": ["The parameters are for atoms at rest. Velocities are for the γ ray of 21.54 keV. The coupling is eQVzz, for the ground level's tabulated quadrupole moment Q of +903 mb (Stone, IAEA, INDC(NDS)-0833, 2021).", "The isomer shift is against EuF₃, from the density at the nucleus by a straight line that is fitted to the measured shifts of 26 sites. It spreads the shifts of Eu(II) about half as widely again as they are measured. For Eu(III) it has held only in oxides and a fluoride. Beside Cl and Br, r²SCAN left that ion partly divalent, and its shift 4 mm/s too low. We haven't compared this nucleus's calculated couplings with measured ones.", "Spin–orbit coupling is left out, which can move the gradients at and beside Eu and W. In our tests it moved some heavy elements' by next to nothing, and Bi's in Bi₂Se₃ by over half.", "The gradients are those of the magnetic state, whose order, uneven filling of the orbitals or slight distortion can give a site a gradient or an asymmetry that the structure's symmetry forbids.", "In a metal, Eu that is really trivalent or of intermediate valence can come out too nearly divalent, with a shift that is several mm/s too low.", "The remaining notes are on the crystal's structure and ground state.", "Nearly all the compounds of Ra from which the hull is built are copies of like elements' compounds, so a missing competing phase is likelier than usual.", "r²SCAN can make the volume of a compound of divalent Eu 5% too small.", "r²SCAN can choose the wrong magnetic order in a metal."], "caution": "The crystal's structure or ground state is in some doubt; see the notes after the results.", "values": {"sites": {"Eu": {"isomer_shift_mm_per_s": -7.3, "quadrupole_coupling_mm_per_s": null}}}, "structure": {"cell": {"a": 8.634}, "sites": [["Ra", "8c", 0.25, 0.25, 0.25], ["Eu", "4a", 0, 0, 0], ["W", "4b", 0.5, 0.5, 0.5], ["O", "24e", 0.275, 0, 0]], "relaxed_in": "r²SCAN", "starting_structure": "a guess, made by putting other elements into another crystal's structure, with its cell estimated from like compounds, by learned potentials and a fit to DFT's volumes"}, "ground_state": {"method": "r²SCAN", "program": "dft", "energy_above_hull_meV_per_atom": 0, "magnetic_order": "ferromagnetic"}, "notes_on_the_results": {"notes": ["At Eu the calculation gives a quadrupole coupling eQVzz of −0.02 mm/s, from Vzz = −0.018 at 48° to its shortest bond (to O) and η = 0.85 (a coarser mesh of k-points changes it by 0.07 mm/s), with Vzz in 10²¹ V/m².", "No quadrupole coupling is given as a value, since the f shell isn't half full, and this calculation can't be relied on for which of its orbitals are filled.", "No hyperfine field is given, since in our tests at Eu and Gd its contact part was 3 to 8 times the whole measured field.", "The structure's symmetry would allow no gradient at Eu, but the calculated crystal lies slightly off that symmetry, by too little to be shown.", "The remaining notes are on the crystal's structure and ground state.", "The crystal's relaxation began in space group C2/m with 10 atoms in the primitive cell, and ended within 0.03 Å of the higher symmetry of space group Fm-3m.", "r²SCAN puts europium's filled 4f states too high, which often closes a gap, and then makes its magnetic order unreliable. In that functional the crystal's electrons nearly fill whole bands, so the real one may well be a semiconductor.", "Spin–orbit coupling takes the ground state's density of states at the Fermi level from 0.22 to 0.14 per eV per atom."]}, "run_times": {"this_property": ["r²SCAN single point with electric field gradients, 2 runs (10 atoms, spin-polarised): 6.7 min (1,152 k-points) and 7.9 min (2,400 k-points) on 16 vCPUs (Intel Xeon)."]}}